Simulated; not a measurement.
{"material": "amorphous Ta₅₁Ti₄₉", "nominal_atomic_percent": {"Ta": 51.0, "Ti": 49.0}, "how_its_cells_were_made": "The learned potential PET-MAD-S 1.6 cooled 6 melts of about 99 atoms (starting temperature 2200 to 2400 K) at 17 to 170 K/ps, with its pressure corrected to DFT's, to 45% of their starting temperature, and then to 300 K in a few ps. VASP, in r²SCAN at one k-point, without spin, then relaxed each glass's atoms and volume at 0 K. So fast a quench leaves more disorder than a real glass has, and the composition may really crystallise or unmix.", "cell": "Number 2 of 4. One cell's values scatter about the glass's.", "atoms_in_the_cell": {"Ta": 50, "Ti": 48}, "structure": {"method": "A learned potential's quench, relaxed in r²SCAN by VASP.", "cubic_cell_side_angstrom": 12.049, "positions_angstrom": {"Ta": [[2.86, 6.85, 9.21], [1.44, 2.27, 9.22], [2.73, 4.51, 2.54], [8.5, 5.01, 3.38], [11.31, 3.51, 7.84], [5.93, 7.97, 6.1], [1.05, 8.8, 7.79], [11.0, 2.84, 10.91], [3.72, 1.7, 7.4], [3.14, 3.11, 4.99], [5.18, 5.91, 8.01], [0.37, 7.5, 10.33], [4.41, 6.63, 1.78], [5.53, 1.07, 0.04], [6.84, 1.18, 7.29], [4.65, 3.81, 0.45], [7.01, 5.54, 5.64], [7.95, 6.67, 10.2], [8.18, 7.25, 7.48], [10.11, 8.61, 11.43], [6.87, 2.71, 1.89], [1.89, 2.65, 0.19], [8.5, 1.34, 0.13], [4.1, 8.49, 4.13], [3.59, 3.96, 9.85], [1.35, 11.96, 2.02], [1.69, 7.03, 3.42], [10.04, 5.29, 9.37], [8.97, 2.14, 9.01], [1.08, 2.36, 3.28], [11.51, 9.08, 3.34], [11.59, 7.61, 5.67], [7.87, 2.93, 5.22], [0.12, 4.43, 1.46], [11.39, 12.03, 4.0], [3.34, 11.33, 0.42], [7.92, 11.9, 5.25], [8.02, 10.63, 0.45], [10.88, 10.77, 1.19], [3.66, 8.32, 11.77], [2.39, 4.38, 7.46], [11.72, 10.93, 6.52], [7.11, 5.48, 1.04], [2.03, 11.62, 7.8], [11.23, 1.51, 1.32], [3.77, 9.16, 7.32], [6.94, 10.1, 7.37], [5.27, 5.95, 10.9], [6.79, 8.09, 0.09], [2.37, 0.31, 4.96]], "Ti": [[0.76, 0.3, 11.16], [9.85, 5.16, 6.09], [2.38, 6.97, 6.26], [4.16, 5.82, 4.94], [6.7, 9.79, 4.18], [9.47, 9.69, 5.85], [0.76, 4.78, 5.11], [7.87, 3.88, 11.0], [11.37, 0.87, 8.55], [5.33, 9.53, 1.75], [10.39, 8.24, 8.45], [9.02, 10.46, 3.1], [7.3, 0.13, 9.91], [8.16, 9.52, 9.84], [10.25, 5.82, 12.02], [4.86, 11.21, 5.86], [4.88, 11.47, 8.65], [2.25, 9.36, 2.23], [3.49, 1.01, 10.3], [5.56, 8.32, 9.36], [9.26, 11.39, 8.03], [2.81, 9.88, 9.84], [0.99, 9.71, 11.91], [9.52, 3.62, 1.37], [5.32, 3.61, 6.72], [3.84, 1.87, 2.37], [10.03, 11.88, 10.72], [11.0, 6.09, 3.34], [11.75, 10.3, 9.53], [1.76, 9.67, 5.11], [6.57, 7.16, 3.22], [8.99, 1.24, 3.06], [10.65, 3.16, 4.09], [5.57, 10.41, 11.16], [2.47, 5.73, 0.0], [5.51, 4.27, 3.44], [9.98, 1.41, 6.22], [3.97, 11.3, 3.17], [0.82, 4.78, 10.25], [7.67, 4.36, 8.07], [0.17, 6.08, 7.76], [0.15, 7.41, 1.09], [0.77, 1.92, 6.22], [8.9, 7.6, 4.65], [5.45, 1.55, 4.7], [6.44, 0.03, 2.46], [5.91, 2.54, 9.48], [9.12, 7.75, 1.88]]}}, "density": {"method": "The volume that VASP's r²SCAN gave after the learned potential's quench.", "known_error": "Against 31 measured amorphous metals it was 3% high on average, and its root-mean-square error in a change was 9%.", "g_per_cm3": 10.8}, "resistivity": {"method": "Calculated by the Kubo–Greenwood formula, in r²SCAN without spin, by our plane-wave PAW DFT code, at 500 eV on a shifted 3×3×3 mesh. The formula's delta function is broadened to a half-width of 0.1 eV at 1/e of its height. The conductivity is averaged over the axes. The structure is VASP's relaxed one, with no thermal motion, so the temperature enters only by the Fermi function. Spin–orbit coupling, localisation beyond the cell, and a real sample's impurities, voids and surfaces are left out.", "known_error": "It narrowly missed our bar on 93 measured amorphous metals with under 40% of Mn, Fe and Co. It was about 10% low on average, and the root-mean-square error of the logarithm was 26% (32% among films), against 53% for one constant. By a split made afterwards, the 71 that are based on transition metals give 21% against 28%, with 83% of clearly different pairs in the right order, where our bar is 85%. All ten that measure over 300 µΩ cm came out at 0.4 to 0.7 of that. Only one of the 93 held nitrogen, and none was a boride or phosphide of an early transition metal.", "cautions": ["Some of these results are doubtful; see the notes after them."], "at_300_k_microohm_cm": 144.0, "at_other_broadenings_microohm_cm": {"0.05 eV": 145.0, "0.2 eV": 140.0, "0.4 eV": 134.0}, "notes_on_the_results": {"cautions": ["In this cell, Bragg reflections are stronger than in most of our glasses, and such partial order can lower the resistivity.", "Among the checked alloys that were calculated at 100 to 200 µΩ cm, one constant did as well as this method (22%), so a small difference from another such alloy may not be real."]}}, "density_of_states": {"method": "Our sums over the same levels, in r²SCAN without spin, by our plane-wave PAW DFT code, each broadened by exp(−x²/s²) with s = 0.15 eV, and counting both spins.", "known_error": "It wasn't checked against measurements. A measured Sommerfeld coefficient is larger than the bare one, by the electrons' coupling to vibrations and spins.", "at_the_fermi_level_per_ev_and_atom": 1.1}, "run_times": ["r²SCAN ground state and Kubo–Greenwood sums in our DFT code (98 atoms): 344 s on 16 vCPUs (AMD EPYC)."]}